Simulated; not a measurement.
{"formula": "Cu3POSe3", "space_group": "Cm", "property": "point defect", "of": {"defect": "Eu on Cu's site", "site": ["Cu", "2a", 0, 0, 0]}, "method": {"name": "r²SCAN supercell at one k-point, searched from several starting structures in PBEsol, corrected for its size, and set against HSE06's band edges", "program": "VASP 6.6.1, with our DFT code for the band edges and the permittivity, and pydefect 0.10.1 for the correction", "known_error": "Levels of a 4f shell weren't checked against measurement, but in r²SCAN Eu's lay 1.1 and 2.9 eV nearer the valence band, in two crystals, than an empirical model of spectra puts them; formation energies were 0.5 eV off for Schottky and Frenkel pairs, nearly all in halides, and a like calculation of neutral oxygen vacancies was 0.8 eV off."}, "notes": ["The remaining notes are on the crystal's structure and ground state.", "r²SCAN binds monovalent Cu in oxides too weakly against divalent Cu and the metal, by about 0.1 eV for each Cu atom in our test against measurement. So it makes Cu₂O unstable against CuO and Cu, though the real one is stable.", "r²SCAN puts Cu's and Ag's filled d levels too high, so such a compound's gap is typically 0.6 to 1.1 eV too narrow, and can close."], "caution": "Some of these results are doubtful; see the notes after them.", "structure": {"cell": {"a": 8.215, "b": 7.454, "c": 6.353, "beta": 129.07}, "sites": [["Cu", "2a", 0, 0, 0], ["Cu", "4b", 0.1694, 0.282, 0.5932], ["P", "2a", 0.6441, 0, 0.1264], ["O", "2a", 0.5835, 0, 0.31], ["Se", "2a", 0.9981, 0, 0.364], ["Se", "4b", 0.0346, 0.264, 0.8372]], "relaxed_in": "r²SCAN", "starting_structure": "a calculated one from the Open Quantum Materials Database"}, "values": {"stable_charges": null, "transition_levels": null, "formation_energy_with_fermi_level_at_valence_band_top_eV": null, "formation_energy_with_fermi_level_in_mid_gap_eV": null}, "ground_state": {"method": "r²SCAN", "program": "our DFT code", "energy_above_hull_meV_per_atom": 122, "magnetic_order": "none"}, "notes_on_the_results": {"notes": ["Charges from +4 to −2 were calculated, in a supercell of 48 atoms whose images lie 9.9 Å apart. There, at one mean-value k-point, away from Γ, VASP relaxed 26 defect structures with PBEsol, and then, with r²SCAN, the best at each charge that the defect held. A relaxation stops, often at its first step in the second functional, once it is predicted to gain under 4 meV more in the first or 8 meV in the second, and that gain is counted. One that runs out of steps may have up to 50 meV left. The size correction (after Kumagai and Oba) uses a static permittivity of 9.6 to 15.2 by axis. Of two sites it is on the one that is lowest at a charge of +2, by 0.04 eV in PBEsol. Its other charges were started only there, and on another site its levels may differ.", "The band edges are HSE06's, by our DFT code, 1.3 eV apart. Aligned by the mean electrostatic potential, HSE06's valence-band top lies 0.58 eV below r²SCAN's, and its conduction-band bottom 0.20 eV above r²SCAN's, whose gap is 0.49 eV with the supercell's settings. Unless it is said below, a deep level stays put while those edges move, so its depth changes by that edge's shift.", "The defect's levels aren't settled, since at a charge of +4 and −2 the whole cell rearranged. Started from the same rearrangement, the perfect supercell gains nothing that matters in PBEsol, so the rearrangement is the defect's own, and reaches too far for this cell.", "The study goes on without counting those runs of the defect, so none of the numbers below is settled. That leaves no calculated state at a charge of +4 and −2, though one there may be stable. It may lie far lower, so any formation energy below may be far too high, and any charge beyond those that were calculated is a guess. As the Fermi level rises through the gap, the defect's charge goes from +1 to 0. (+1/0) isn't settled: at a charge of 0, a further electron may well be held like the one before it, but this method can't show by how much. Whatever that state's energy, the charges +1 and −1 cross 1.27 eV above the valence-band top and 0.00 eV below the conduction-band bottom, so the donor level is at least that deep. It isn't known whether the defect can turn negative.", "At a charge of +1, with seven unpaired electrons and 99% of the atoms' spin on one Eu, it has 1 O at 2.29 Å and 5 Se at 2.98 to 3.16 Å, where Cu had 3 Se at 2.32 Å and 2 Cu at 2.80 Å (of which 2 Cu are now 4.74 Å away), and lies 2.1 Å off the site, and one Cu atom has moved 0.8 Å away from the defect's site.", "Formation energy, not settled: 3.90 eV with the Fermi level in mid-gap (3.26 eV at the valence-band top and 4.51 eV or less at the conduction-band bottom), under the conditions of growth that favour the defect most, with chemical potentials, counted from the elements at 0 K, of −7.46 eV for Eu and −0.15 eV for Cu, in equilibrium with solid CuP₂ from the Materials Project, solid CuSe from our own calculations, solid P₂O₅ from the Materials Project, solid Cu₃PSe₄ from the Materials Project and solid EuP₅O₁₄ from the Materials Project. These energies put the crystal 122 meV per atom above its competing phases of other formulas, so it is taken as level with them, which narrows the chemical potentials' range or fixes them.", "At a charge of +4, 0 and −2 at least one starting structure didn't settle, or rearranged the whole cell, and is left out. Where Eu has a partly filled d or f shell, its levels are less sure, since r²SCAN misplaces such a shell. Spin–orbit coupling is left out, though it is strong in the f shell of Eu.", "These further numbers aren't settled. A state at a charge of −2 isn't counted, since the whole cell rearranged. If it is counted, then by r²SCAN's own states, at +2, +1, 0, −1 and −2, (+1/−2) lies 0.14 eV below the conduction-band bottom, and (+1/0) lies 0.19 eV inside the conduction band.", "Each charge's spin was set by Hund's rule. At a charge of +1 it has moved so far that it is really an interstitial beside a vacancy. Only the nearest neighbours are listed, so longer bonds may be left out."]}, "run_times": {"this_property": ["Our DFT code, r²SCAN single point (8 atoms, 60 k-points): 7 s on 4 vCPUs (Intel Xeon 6975P-C).", "Our DFT code, HSE06 single point with band energies (8 atoms, 5×5×5 k-mesh, bands at 2 k-points): 2.2 min on 16 vCPUs (AMD EPYC).", "Our DFT code, r²SCAN single point with band energies (8 atoms, 128 k-points, bands at 4 k-points): 18 s on 4 vCPUs (Intel Xeon 6975P-C).", "Our DFT code, r²SCAN DFPT Γ-point phonons, permittivity and Born charges with their ground state (8 atoms, 252 k-points, further k-points of its own for the field's response): 2.5 min on 16 vCPUs (AMD EPYC).", "pydefect, finite-size charge corrections, 26 runs: 2 to 3 s each on 4 vCPUs (AMD EPYC), summing to 64 s.", "Its runs, timed or not, include those on the perfect crystal, and any on an element, but not those behind its hull of competing phases."]}}